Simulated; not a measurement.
{"formula": "Mg2Pt9Sb", "space_group": "P4/mmm", "property": "orbital make-up of the electronic states", "method": {"name": "r²SCAN, with Löwdin's projections of the states", "program": "our DFT code", "known_error": "In our tests on 61 crystals, our DFT code and VASP agreed within 0.05 eV on a centre and 1 point on a share nine times in ten, but another choice of orbitals often changes a share by 10 to 60% of itself, and typically moves a centre by 0.1 eV, or by 0.3 for an early metal's d and 0.7 for a metal's p."}, "notes": ["Our DFT code projects the states on free atoms' orbitals, made orthogonal by Löwdin's method, and our own script averages over energy, so counts and shares are approximate.", "A shell's centre is the mean energy of the middle 80% of its filled states, over all its element's atoms, and its marks are the means around their 10% and 90% points. Its count includes its share of the bonds, so a formally empty shell has one too.", "Energies are from the Fermi level, and states are counted down to −12 eV, or −17 for Sb 5s and Sb 5p. A shell may have gaps between its marks, so its centre is a mean and needn't be a level. Weight in a distant band can pull a mark far out, and the centre too.", "Densities of states are of both spins, and are converged to about 5%, except beside narrow peaks and in dips. Those at the Fermi level are averaged over about 0.1 eV, so beside a steep edge they take in its tail.", "The rest of the states lies in shells that aren't named, such as most elements' outer s, or in no orbital, as between the atoms. Most metals' empty p shells aren't projected on, so their neighbours' counts and shares take in part of that weight.", "These states are calculated without spin–orbit coupling, which would split Pt 5d and Sb 5p."], "values": {"filled_shells": {"Pt 5d": {"electrons_per_atom": 9.1, "centre_eV": -3.36, "lower_mark_eV": -5.7, "upper_mark_eV": -1.1}, "Sb 5s": {"electrons_per_atom": 1.7, "centre_eV": -9.93, "lower_mark_eV": -12.4, "upper_mark_eV": -1.4}, "Sb 5p": {"electrons_per_atom": 3.0, "centre_eV": -5.77, "lower_mark_eV": -8.0, "upper_mark_eV": -1.8}}, "states_at_the_fermi_level_per_eV_per_atom": 0.64, "mean_states_per_eV_per_atom_in_ranges_from_the_fermi_level": {"−1.5 to 0 eV": 0.8, "−0.3 to 0 eV": 0.66, "0 to 0.3 eV": 0.56, "0 to 1.5 eV": 0.39}, "shares_at_the_fermi_level_percent": {"Pt 5d": 84, "Sb 5p": 2, "the rest": 14}, "states_at_the_fermi_level_per_eV_per_atom_of_its_element": {"Pt 5d": 0.72, "Sb 5s": 0.015, "Sb 5p": 0.14}}, "structure": {"cell": {"a": 3.951, "c": 11.998}, "sites": [["Mg", "2g", 0, 0, 0.3396], ["Pt", "1c", 0.5, 0.5, 0], ["Pt", "2e", 0, 0.5, 0.5], ["Pt", "2h", 0.5, 0.5, 0.3373], ["Pt", "4i", 0, 0.5, 0.1749], ["Sb", "1a", 0, 0, 0]], "relaxed_in": "r²SCAN", "starting_structure": "a calculated one from the Alexandria database"}, "ground_state": {"method": "r²SCAN", "program": "our DFT code", "energy_above_hull_meV_per_atom": 24, "magnetic_order": "none"}, "notes_on_the_results": {"notes": ["Within 1.5 eV of the Fermi level the density of states, per eV and atom and averaged over about 0.1 eV, is highest (1.57) at the lower end of that range. Within 1.5 eV of the Fermi level it is lowest (0.18) at +0.70 eV."]}, "run_times": {"this_property": ["Our DFT code, r²SCAN single point with density of states (12 atoms, 243 k-points, 1,734-point k-mesh for the density of states): 23 s on 16 vCPUs (AMD EPYC)."]}}